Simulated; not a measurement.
{"material": "amorphous SiO₂/largely crystalline HfO₂ with an oxide layer of 50% Ga and 50% Zr", "family": "dipole layers between amorphous silica and largely crystalline hafnia", "design": {"dopant": "Zr", "codopant": "Ga", "share": 50}, "added_cations_1e14_per_cm2": {"Ga": 3.63, "Zr": 3.63}, "method": "Learned potentials made this structure. NEP89 quenched the two films, and PET-MAD relaxed them, and then, with every mass set to 25 u, melted the middle of the stack at 5000 K, held it at 3200 K for 4.5 ps, cooled it to 1400 K in 9 ps and then to 100 K, and relaxed it. r²SCAN at 500 eV (PAW, Γ point, dipole correction) then relaxed it for up to 12 steps, towards 0.12 eV/Å. Atoms tagged 0 stayed where the potentials put them, and those tagged 2 moved as one body. The undoped stacks' and crystalline oxides' values were calculated beforehand in the DFT code, with the same PAW files. A threshold shift is the vacuum step of a blank, which is the same stack with a layer of HfO₂, less this stack's.", "check_against_measurements": "This method missed its check: for six elements, differences between mean shifts were 0.32 V off, where 0.25 was allowed and predicting no change gives 0.44. That supports a large change's direction, and not its size. The other quantities are unchecked. No measured shift was compared for Ga. No measured shift was compared for Zr.", "limits": "There is no silicon channel, gate metal or fixed charge, and the layer was put at the interface by hand. The potentials have no explicit long-range electrostatics. PET-MAD's energies favour large dipoles more than r²SCAN's do, so it probably exaggerates differences between layers. The slab's free faces can set its gap. The melt's height is fixed by an assumed volume for each oxide, which the added thickness mostly repeats.", "note": "This is one small glass. Its step scatters from glass to glass by 0.6 to 1.2 V, depending on the layer, so only the mean of many is a prediction. A state's shares are as the DFT code divides it among the atoms, and another division would give other shares.", "zero_of_the_shifts": "The blank only adds HfO₂ to HfO₂, which should shift nothing, yet its vacuum step lies 0.26 ± 0.05 V from that of the stack with no layer, for an unknown cause. So the zero of these shifts is unsure by about that much, and those from the blank were mostly more negative than the measured ones.", "threshold_shift_of_all_cells_V": {"mean": 0.006, "standard_error": 0.062, "cells": 125, "mean_from_the_stack_with_no_layer": 0.278}, "r2SCAN": {"vacuum_step_hafnia_less_silica_eV": -1.779, "slab_gap_eV": 4.277, "highest_filled_state_shares": {"Si": 0.0, "O": 0.95, "Hf": 0.03, "Zr": 0.02, "Ga": 0.0}, "lowest_empty_state_shares": {"Si": 0.0, "O": 0.39, "Hf": 0.6, "Zr": 0.01, "Ga": 0.0}, "threshold_shift_V": -0.087, "largest_force_left_eV_per_angstrom": 0.164, "dopants": {"Ga": {"effective_coordination_number": 3.97, "oxygen_bond_angstrom": 1.861, "share_of_its_oxygens_on_Si": 0.5, "share_of_its_oxygens_on_Hf": 0.5}, "Zr": {"effective_coordination_number": 5.97, "oxygen_bond_angstrom": 2.128, "share_of_its_oxygens_on_Si": 0.41, "share_of_its_oxygens_on_Hf": 0.73}}, "Si_O_Si_bridges": 39, "oxygens_on_one_Si": 18, "O_O_bonds": 0}, "structure_from_the_learned_potentials": {"cell_angstrom": [10.5, 10.5, 29.0], "elements": "Si O O O O Si O Si O O O O O O O O Si O O O O Si Si O Si Si Si Si O O O O O O O O O Si O O O Si Si O O O Si O Si Si Si Si O O Si O O O O O O O Si Si O O Si Si O Si O O O O O O O Hf O O O O O O Hf Hf Hf Hf Hf Hf Hf O O Hf Hf Hf Hf Hf Hf Hf Hf Hf Hf O O O O O Hf O O O Hf O O Hf O O O O O O O O O O O O O Hf O O Hf O O O O O Hf O O O O O O O O O O O O Zr Ga Zr O Zr O O Ga O O O Ga Ga Zr O", "tags": "0000011001100101111111111000100010000001101111100111010010010100111111102211121211121211122221211111122122122111212211122212221222112222111221121111111111111111111111", "positions_angstrom": [[9.438, 1.567, 7.409], [3.667, 6.087, 7.569], [10.252, 8.343, 5.789], [7.912, 2.169, 7.562], [0.241, 3.894, 8.69], [5.711, 5.218, 15.632], [8.858, 9.506, 16.644], [0.986, 3.529, 7.317], [6.335, 0.138, 7.324], [7.153, 5.448, 11.447], [7.185, 0.394, 11.475], [3.45, 8.221, 9.092], [4.907, 9.695, 5.432], [1.355, 2.078, 10.861], [9.073, 8.654, 8.288], [0.7, 1.712, 13.51], [0.961, 5.635, 12.35], [8.787, 9.306, 12.853], [0.795, 5.713, 10.736], [3.952, 1.095, 18.332], [6.202, 9.215, 13.36], [6.261, 6.64, 10.814], [10.08, 9.258, 11.872], [0.905, 4.051, 12.603], [10.192, 4.989, 9.756], [6.342, 1.71, 7.679], [2.511, 9.424, 8.502], [1.383, 8.343, 5.992], [8.973, 5.939, 19.083], [2.467, 2.821, 7.439], [5.47, 8.047, 7.372], [5.261, 2.635, 6.863], [6.903, 2.936, 11.176], [9.355, 0.16, 6.629], [1.267, 4.969, 6.643], [10.402, 2.577, 6.553], [9.43, 6.233, 9.029], [3.481, 10.419, 5.844], [10.253, 1.352, 8.803], [1.784, 10.318, 9.606], [5.354, 6.367, 9.48], [2.72, 5.62, 6.322], [4.346, 1.779, 13.07], [9.213, 4.098, 10.677], [5.941, 1.63, 9.253], [5.215, 7.012, 11.978], [1.504, 2.568, 12.393], [7.583, 8.795, 6.044], [6.082, 9.27, 6.508], [6.204, 1.539, 10.838], [7.406, 10.152, 12.91], [8.89, 7.674, 9.563], [2.229, 6.995, 5.558], [10.138, 0.184, 11.119], [9.071, 9.065, 6.7], [2.196, 9.582, 5.273], [2.31, 6.345, 12.942], [1.453, 8.596, 7.598], [3.56, 4.339, 5.656], [7.385, 7.689, 10.212], [3.37, 10.364, 7.484], [9.884, 8.141, 10.727], [4.518, 7.212, 8.381], [3.714, 2.834, 6.342], [6.041, 6.366, 16.688], [9.116, 0.603, 19.168], [10.357, 10.197, 16.494], [7.932, 4.05, 11.654], [5.563, 2.692, 13.622], [0.628, 0.865, 10.064], [4.776, 1.31, 11.565], [3.457, 1.497, 5.413], [0.228, 9.881, 21.7], [3.732, 2.108, 21.908], [0.682, 4.661, 15.168], [1.88, 0.727, 19.876], [6.65, 1.128, 18.996], [7.231, 0.635, 23.289], [1.073, 5.319, 17.786], [7.227, 9.881, 21.702], [3.585, 3.616, 18.017], [7.097, 1.609, 16.588], [1.988, 3.459, 20.01], [5.479, 7.042, 23.72], [7.297, 4.92, 19.656], [3.73, 0.634, 23.287], [8.708, 2.22, 18.038], [7.376, 9.869, 19.613], [1.928, 7.307, 18.247], [1.979, 8.472, 22.184], [8.98, 3.226, 22.204], [8.978, 4.6, 23.674], [1.98, 1.785, 23.724], [9.178, 5.363, 14.782], [5.479, 8.472, 22.184], [0.233, 9.851, 19.565], [1.518, 8.005, 14.3], [5.496, 2.51, 18.042], [5.348, 7.61, 18.028], [2.057, 2.119, 18.372], [3.556, 10.017, 19.567], [7.228, 5.892, 23.299], [3.728, 5.892, 23.298], [5.422, 9.04, 19.922], [8.978, 7.041, 23.72], [5.478, 9.846, 23.651], [0.922, 8.924, 12.661], [1.977, 4.6, 23.673], [5.48, 3.224, 22.205], [5.755, 9.397, 16.169], [0.704, 9.468, 15.361], [1.97, 8.68, 20.005], [0.229, 5.891, 23.297], [5.609, 6.147, 19.508], [3.727, 4.632, 21.719], [0.23, 0.635, 23.288], [7.28, 3.686, 18.123], [4.297, 5.523, 14.83], [0.085, 8.19, 18.205], [0.228, 4.633, 21.718], [5.479, 4.6, 23.673], [7.23, 4.634, 21.718], [0.098, 2.946, 18.274], [0.229, 2.11, 21.909], [8.982, 9.844, 23.652], [1.978, 7.041, 23.718], [8.959, 3.521, 15.743], [3.729, 7.356, 21.903], [0.228, 7.355, 21.901], [8.979, 8.471, 22.185], [7.291, 8.264, 18.304], [8.929, 3.516, 20.08], [1.981, 3.224, 22.204], [8.98, 1.784, 23.726], [7.229, 7.355, 21.902], [7.231, 2.11, 21.91], [9.053, 6.622, 16.177], [5.424, 3.525, 19.946], [0.224, 4.648, 19.525], [5.482, 1.784, 23.727], [1.98, 9.847, 23.653], [1.961, 6.052, 19.904], [9.028, 8.786, 20.173], [3.724, 9.88, 21.7], [3.043, 2.716, 12.854], [9.796, 1.239, 16.267], [8.437, 3.741, 13.178], [3.562, 8.666, 18.046], [7.58, 0.712, 14.216], [10.354, 6.372, 13.344], [5.576, 3.668, 16.19], [7.125, 2.844, 14.774], [4.84, 9.546, 14.531], [2.371, 4.948, 16.313], [7.021, 5.076, 14.685], [0.337, 2.645, 15.209], [3.642, 6.14, 17.84], [1.99, 2.728, 16.315], [8.918, 7.431, 17.794], [3.55, 8.254, 14.182], [0.903, 0.095, 17.716], [4.025, 0.603, 14.111], [7.328, 10.326, 15.938], [4.118, 6.665, 13.324], [3.718, 4.948, 19.58], [1.891, 6.958, 16.057]]}, "structure_after_r2SCAN": {"cell_angstrom": [10.5, 10.5, 29.0], "elements": "Si O O O O Si O Si O O O O O O O O Si O O O O Si Si O Si Si Si Si O O O O O O O O O Si O O O Si Si O O O Si O Si Si Si Si O O Si O O O O O O O Si Si O O Si Si O Si O O O O O O O Hf O O O O O O Hf Hf Hf Hf Hf Hf Hf O O Hf Hf Hf Hf Hf Hf Hf Hf Hf Hf O O O O O Hf O O O Hf O O Hf O O O O O O O O O O O O O Hf O O Hf O O O O O Hf O O O O O O O O O O O O Zr Ga Zr O Zr O O Ga O O O Ga Ga Zr O", "tags": "0000011001100101111111111000100010000001101111100111010010010100111111102211121211121211122221211111122122122111212211122212221222112222111221121111111111111111111111", "positions_angstrom": [[9.438, 1.567, 7.409], [3.667, 6.087, 7.569], [10.252, 8.343, 5.789], [7.912, 2.169, 7.562], [0.241, 3.894, 8.69], [5.712, 5.529, 15.482], [9.002, 9.93, 16.369], [0.986, 3.529, 7.317], [6.335, 0.138, 7.324], [7.05, 5.292, 11.358], [7.234, 0.219, 11.327], [3.45, 8.221, 9.092], [4.907, 9.695, 5.432], [1.388, 2.194, 10.759], [9.073, 8.654, 8.288], [0.847, 1.823, 13.414], [0.915, 5.764, 12.309], [8.88, 9.408, 12.888], [0.944, 5.702, 10.673], [3.832, 1.568, 17.968], [6.327, 9.22, 13.365], [6.263, 6.578, 10.778], [10.096, 9.336, 11.819], [1.006, 4.157, 12.706], [10.268, 5.032, 9.739], [6.342, 1.71, 7.679], [2.511, 9.424, 8.502], [1.383, 8.343, 5.992], [8.975, 6.445, 18.838], [2.467, 2.821, 7.439], [5.47, 8.047, 7.372], [5.261, 2.635, 6.863], [7.242, 2.744, 11.181], [9.355, 0.16, 6.629], [1.267, 4.969, 6.643], [10.402, 2.577, 6.553], [9.43, 6.233, 9.029], [3.481, 10.419, 5.844], [10.253, 1.352, 8.803], [1.802, 10.338, 9.613], [5.356, 6.341, 9.448], [2.72, 5.62, 6.322], [4.47, 1.993, 12.992], [9.344, 4.198, 10.753], [5.968, 1.666, 9.252], [5.243, 7.036, 11.931], [1.608, 2.672, 12.281], [7.583, 8.795, 6.044], [6.082, 9.27, 6.508], [6.353, 1.482, 10.796], [7.472, 10.202, 12.854], [8.894, 7.675, 9.553], [2.229, 6.995, 5.558], [10.171, 0.289, 11.127], [9.071, 9.065, 6.7], [2.196, 9.582, 5.273], [2.198, 6.56, 12.98], [1.453, 8.596, 7.598], [3.56, 4.339, 5.656], [7.413, 7.613, 10.229], [3.37, 10.364, 7.484], [9.878, 8.221, 10.686], [4.518, 7.212, 8.381], [3.714, 2.834, 6.342], [6.051, 6.691, 16.52], [8.964, 1.115, 18.788], [10.428, 10.739, 16.213], [8.024, 4.041, 11.639], [5.608, 3.03, 13.474], [0.664, 0.92, 10.044], [4.956, 1.35, 11.588], [3.457, 1.497, 5.413], [0.248, 10.436, 21.486], [3.752, 2.662, 21.694], [0.585, 5.202, 15.039], [1.904, 1.256, 19.655], [6.174, 1.398, 18.983], [7.251, 1.19, 23.074], [1.088, 5.849, 17.638], [7.247, 10.436, 21.487], [3.558, 4.118, 17.771], [7.14, 1.896, 16.485], [2.013, 3.985, 19.802], [5.499, 7.596, 23.505], [7.336, 5.395, 19.431], [3.75, 1.188, 23.073], [8.834, 2.796, 17.631], [7.332, 10.352, 19.407], [1.979, 7.832, 18.105], [1.999, 9.027, 21.97], [9.0, 3.78, 21.99], [8.998, 5.154, 23.459], [2.001, 2.34, 23.51], [9.07, 5.792, 14.657], [5.5, 9.026, 21.97], [0.22, 10.409, 19.338], [1.72, 8.51, 14.263], [5.441, 2.919, 17.925], [5.388, 8.075, 17.784], [2.042, 2.615, 18.14], [3.635, 10.554, 19.328], [7.249, 6.446, 23.084], [3.749, 6.447, 23.084], [5.42, 9.39, 19.748], [8.999, 7.595, 23.505], [5.498, 10.401, 23.437], [0.966, 8.986, 12.536], [1.997, 5.154, 23.459], [5.5, 3.778, 21.991], [5.815, 9.669, 16.099], [0.915, 10.016, 15.197], [1.996, 9.256, 19.78], [0.249, 6.446, 23.083], [5.659, 6.596, 19.275], [3.747, 5.186, 21.505], [0.25, 1.19, 23.073], [7.282, 4.016, 18.01], [4.236, 5.791, 14.765], [0.128, 8.701, 18.037], [0.248, 5.188, 21.503], [5.499, 5.155, 23.458], [7.25, 5.188, 21.504], [0.145, 3.484, 18.084], [0.25, 2.665, 21.694], [9.002, 10.399, 23.438], [1.998, 7.596, 23.503], [8.91, 3.968, 15.734], [3.75, 7.91, 21.688], [0.248, 7.909, 21.686], [9.0, 9.025, 21.97], [7.336, 8.761, 18.074], [8.99, 4.091, 19.909], [2.001, 3.779, 21.99], [9.0, 2.338, 23.512], [7.249, 7.909, 21.687], [7.251, 2.664, 21.695], [9.031, 7.159, 15.946], [5.387, 4.012, 19.749], [0.251, 5.179, 19.353], [5.502, 2.339, 23.512], [2.001, 10.401, 23.438], [2.007, 6.596, 19.746], [9.055, 9.348, 19.964], [3.745, 10.435, 21.485], [3.162, 2.861, 12.632], [9.838, 1.735, 15.883], [8.517, 3.832, 13.196], [3.607, 9.172, 17.838], [7.508, 0.899, 14.053], [10.058, 6.377, 12.959], [5.65, 3.979, 16.039], [7.14, 3.1, 14.663], [4.978, 9.78, 14.43], [2.333, 5.393, 16.16], [6.976, 5.39, 14.469], [0.337, 3.183, 14.81], [3.655, 6.645, 17.655], [1.907, 3.243, 16.035], [8.975, 7.95, 17.577], [3.691, 8.53, 14.006], [0.852, 0.682, 17.507], [4.187, 0.872, 14.108], [7.378, 10.626, 15.838], [4.044, 6.84, 13.2], [3.74, 5.452, 19.367], [1.896, 7.433, 15.925]]}, "run_times": ["melt and quench of 2 cells with the learned potential PET-MAD, 64 runs (166 atoms): 2,154 to 4,766 s each on 4 vCPUs (AMD EPYC, Intel Xeon).", "r²SCAN relaxation, 128 runs (166 atoms): 99 to 749 s each on 16 vCPUs (AMD EPYC, Intel Xeon).", "HSE06 single point, 4 runs (166 atoms): 464 to 892 s each on 16 vCPUs (AMD EPYC, Intel Xeon)."]}